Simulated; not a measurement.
{"material": "amorphous SiO₂/largely crystalline HfO₂ with an oxide layer of Zr", "family": "dipole layers between amorphous silica and largely crystalline hafnia", "design": {"dopant": "Zr", "codopant": null, "share": 50}, "added_cations_1e14_per_cm2": {"Zr": 7.26}, "method": "Learned potentials made this structure. NEP89 quenched the two films, and PET-MAD relaxed them, and then, with every mass set to 25 u, melted the middle of the stack at 5000 K, held it at 3200 K for 4.5 ps, cooled it to 1400 K in 9 ps and then to 100 K, and relaxed it. r²SCAN at 500 eV (PAW, Γ point, dipole correction) then relaxed it for up to 12 steps, towards 0.12 eV/Å. Atoms tagged 0 stayed where the potentials put them, and those tagged 2 moved as one body. The undoped stacks' and crystalline oxides' values were calculated beforehand in the DFT code, with the same PAW files. A threshold shift is the vacuum step of a blank, which is the same stack with a layer of HfO₂, less this stack's.", "check_against_measurements": "This method missed its check: for six elements, differences between mean shifts were 0.32 V off, where 0.25 was allowed and predicting no change gives 0.44. That supports a large change's direction, and not its size. The other quantities are unchecked. No measured shift was compared for Zr.", "limits": "There is no silicon channel, gate metal or fixed charge, and the layer was put at the interface by hand. The potentials have no explicit long-range electrostatics. PET-MAD's energies favour large dipoles more than r²SCAN's do, so it probably exaggerates differences between layers. The slab's free faces can set its gap. The melt's height is fixed by an assumed volume for each oxide, which the added thickness mostly repeats.", "note": "This is one small glass. Its step scatters from glass to glass by 0.6 to 1.2 V, depending on the layer, so only the mean of many is a prediction. A state's shares are as the DFT code divides it among the atoms, and another division would give other shares.", "zero_of_the_shifts": "The blank only adds HfO₂ to HfO₂, which should shift nothing, yet its vacuum step lies 0.26 ± 0.05 V from that of the stack with no layer, for an unknown cause. So the zero of these shifts is unsure by about that much, and those from the blank were mostly more negative than the measured ones. This layer's mean shift is negative from the blank and positive from the stack with no layer, so the calculation doesn't show which way it moves a threshold.", "threshold_shift_of_all_cells_V": {"mean": -0.075, "standard_error": 0.065, "cells": 125, "mean_from_the_stack_with_no_layer": 0.199}, "r2SCAN": {"vacuum_step_hafnia_less_silica_eV": -0.351, "slab_gap_eV": 4.298, "highest_filled_state_shares": {"Si": 0.0, "O": 0.95, "Hf": 0.05, "Zr": 0.0}, "lowest_empty_state_shares": {"Si": 0.0, "O": 0.34, "Hf": 0.11, "Zr": 0.55}, "threshold_shift_V": -0.61, "largest_force_left_eV_per_angstrom": 0.115, "dopants": {"Zr": {"effective_coordination_number": 5.11, "oxygen_bond_angstrom": 2.063, "share_of_its_oxygens_on_Si": 0.27, "share_of_its_oxygens_on_Hf": 0.6}}, "Si_O_Si_bridges": 44, "oxygens_on_one_Si": 8, "O_O_bonds": 0}, "structure_from_the_learned_potentials": {"cell_angstrom": [10.5, 10.5, 29.0], "elements": "Si O Si O O Si Si O Si O O O O Si O Si O O O O Si O Si O O Si Si Si O O O O Si O O Si O O O Si O O O Si O Si O O O O O O O Si Si O O O O O O O Si Si Si O Si O O Si O O Hf Hf Hf Hf Hf O O O Hf Hf O Hf Hf O O O O O O Hf O O O O O O Hf Hf O Hf O O O O O O Hf O O O Hf O Hf O Hf Hf O O O O O Hf O Hf O O O O O Hf Hf O Hf Hf O O O O O O O O O O Zr Zr Zr O O Zr Zr Zr O Zr O O O O Zr O O O O O O O", "tags": "111100101001000000000101111000010101001010100010101100110001111111110011222122222111221121121212111112121112121222121121221212121221122121112122111111111111111111111111", "positions_angstrom": [[7.044, 4.769, 8.995], [4.142, 3.93, 11.652], [0.754, 0.848, 12.163], [2.927, 8.258, 11.26], [0.617, 8.298, 5.678], [5.634, 7.336, 8.359], [4.777, 7.977, 13.846], [6.863, 6.361, 8.809], [0.065, 7.24, 11.059], [8.092, 10.269, 7.755], [0.619, 5.64, 5.814], [4.991, 8.018, 9.668], [3.835, 1.949, 5.188], [0.667, 4.243, 6.644], [4.625, 6.351, 7.533], [8.202, 0.136, 6.16], [4.425, 3.103, 7.43], [7.179, 9.641, 5.348], [0.771, 4.534, 8.243], [8.822, 2.155, 8.389], [4.677, 1.736, 8.268], [5.604, 4.17, 9.515], [8.435, 2.931, 7.022], [2.475, 10.279, 9.527], [6.759, 5.327, 12.044], [4.472, 8.707, 11.029], [4.097, 4.023, 10.079], [1.352, 7.004, 6.274], [7.817, 1.752, 6.037], [5.42, 7.312, 5.187], [9.778, 3.491, 6.322], [0.269, 8.525, 10.076], [3.579, 0.453, 5.831], [7.108, 2.214, 12.121], [2.006, 3.444, 6.212], [3.208, 0.769, 10.565], [9.753, 10.49, 5.68], [1.272, 7.04, 7.908], [4.5, 10.373, 11.002], [5.799, 8.831, 5.753], [2.296, 1.5, 11.646], [2.869, 7.014, 5.726], [1.094, 1.619, 13.733], [7.788, 0.97, 8.803], [6.238, 1.427, 8.592], [0.658, 9.84, 6.176], [8.221, 4.553, 10.083], [2.009, 0.063, 5.622], [0.876, 6.029, 10.355], [0.725, 9.852, 7.785], [7.951, 0.511, 10.361], [7.53, 10.308, 13.089], [3.978, 0.544, 7.409], [3.627, 3.347, 6.034], [2.046, 8.441, 12.633], [0.309, 0.54, 10.469], [5.976, 8.555, 7.346], [4.214, 4.76, 5.435], [7.401, 4.099, 7.545], [0.798, 7.408, 12.513], [9.03, 6.773, 11.281], [3.863, 2.14, 9.679], [8.311, 5.316, 11.561], [1.561, 5.73, 8.963], [8.072, 0.885, 11.978], [5.304, 8.184, 12.305], [0.863, 9.92, 9.443], [5.493, 9.084, 14.787], [4.566, 9.791, 5.27], [4.319, 6.324, 5.93], [9.614, 1.144, 12.48], [3.022, 4.993, 9.357], [6.783, 4.425, 22.281], [9.37, 2.672, 23.38], [4.12, 9.674, 23.373], [10.327, 0.985, 15.488], [9.372, 9.671, 23.377], [8.224, 0.925, 23.805], [5.374, 6.173, 21.797], [2.652, 6.174, 21.992], [1.536, 4.425, 22.284], [5.169, 6.227, 19.677], [6.644, 4.381, 20.134], [0.377, 2.818, 19.518], [9.37, 6.17, 23.379], [5.414, 4.427, 23.756], [4.017, 9.615, 17.806], [4.211, 4.396, 19.23], [0.164, 7.927, 23.746], [6.553, 7.958, 20.148], [7.256, 0.896, 16.056], [1.537, 7.925, 22.276], [7.892, 8.054, 16.355], [8.222, 4.425, 23.808], [1.573, 9.702, 18.153], [0.163, 4.42, 23.754], [4.021, 7.835, 19.625], [6.559, 2.572, 18.014], [2.782, 0.806, 17.895], [10.128, 7.864, 16.011], [4.102, 1.08, 19.484], [6.786, 7.92, 22.278], [6.64, 9.672, 18.14], [2.649, 2.677, 21.996], [4.095, 1.642, 16.478], [1.82, 6.074, 18.172], [9.726, 0.774, 17.412], [0.125, 2.667, 21.798], [5.359, 2.672, 19.699], [7.904, 6.171, 21.986], [8.701, 6.199, 19.434], [5.371, 2.683, 21.797], [6.787, 0.925, 22.278], [2.649, 9.675, 21.985], [0.236, 9.615, 19.604], [5.413, 0.926, 23.745], [7.924, 0.869, 18.319], [5.196, 9.652, 19.53], [8.223, 7.917, 23.805], [1.238, 4.464, 20.268], [7.899, 2.676, 21.991], [2.973, 7.928, 23.803], [6.588, 0.94, 20.124], [4.12, 2.676, 23.382], [1.315, 9.867, 12.687], [1.534, 0.924, 22.278], [4.12, 6.473, 17.152], [2.973, 0.923, 23.804], [1.144, 7.898, 20.165], [0.122, 9.676, 21.792], [5.414, 7.925, 23.749], [7.911, 7.975, 18.481], [8.108, 4.405, 18.573], [2.973, 4.428, 23.813], [4.122, 6.175, 23.382], [0.241, 6.12, 19.518], [5.372, 9.67, 21.789], [10.125, 4.426, 18.372], [8.781, 9.716, 19.375], [8.845, 2.506, 19.282], [0.129, 6.17, 21.799], [1.72, 0.957, 16.094], [0.163, 0.92, 23.752], [7.896, 9.672, 21.996], [4.709, 2.454, 14.096], [2.354, 3.881, 15.637], [2.739, 7.956, 17.698], [5.842, 2.471, 15.9], [7.371, 9.688, 15.004], [3.143, 8.184, 13.808], [9.568, 9.626, 15.04], [2.95, 4.536, 17.464], [5.897, 5.84, 16.212], [5.915, 3.627, 12.722], [2.032, 2.769, 18.251], [2.762, 2.203, 14.793], [1.584, 7.982, 16.103], [6.488, 6.373, 18.158], [9.806, 6.153, 15.181], [9.101, 4.549, 12.744], [8.878, 4.465, 14.759], [6.769, 3.95, 14.578], [5.252, 6.548, 14.448], [10.011, 7.828, 18.062], [7.764, 4.82, 16.639], [4.916, 4.172, 16.577], [1.098, 0.928, 20.064], [9.597, 2.794, 15.365]]}, "structure_after_r2SCAN": {"cell_angstrom": [10.5, 10.5, 29.0], "elements": "Si O Si O O Si Si O Si O O O O Si O Si O O O O Si O Si O O Si Si Si O O O O Si O O Si O O O Si O O O Si O Si O O O O O O O Si Si O O O O O O O Si Si Si O Si O O Si O O Hf Hf Hf Hf Hf O O O Hf Hf O Hf Hf O O O O O O Hf O O O O O O Hf Hf O Hf O O O O O O Hf O O O Hf O Hf O Hf Hf O O O O O Hf O Hf O O O O O Hf Hf O Hf Hf O O O O O O O O O O Zr Zr Zr O O Zr Zr Zr O Zr O O O O Zr O O O O O O O", "tags": "111100101001000000000101111000010101001010100010101100110001111111110011222122222111221121121212111112121112121222121121221212121221122121112122111111111111111111111111", "positions_angstrom": [[7.041, 4.771, 8.981], [4.048, 4.046, 11.574], [0.645, 0.986, 12.08], [2.858, 8.426, 11.176], [0.617, 8.298, 5.678], [5.634, 7.336, 8.359], [4.698, 8.137, 13.714], [6.863, 6.361, 8.809], [0.042, 7.326, 11.004], [8.092, 10.269, 7.755], [0.619, 5.64, 5.814], [4.936, 8.048, 9.619], [3.835, 1.949, 5.188], [0.667, 4.243, 6.644], [4.625, 6.351, 7.533], [8.202, 0.136, 6.16], [4.425, 3.103, 7.43], [7.179, 9.641, 5.348], [0.771, 4.534, 8.243], [8.822, 2.155, 8.389], [4.677, 1.736, 8.268], [5.605, 4.164, 9.51], [8.435, 2.931, 7.022], [2.421, 10.404, 9.483], [6.738, 5.472, 11.87], [4.416, 8.82, 10.93], [4.068, 4.072, 10.007], [1.352, 7.004, 6.274], [7.817, 1.752, 6.037], [5.42, 7.312, 5.187], [9.778, 3.491, 6.322], [0.237, 8.629, 10.052], [3.579, 0.453, 5.831], [7.04, 2.311, 11.928], [2.006, 3.444, 6.212], [3.169, 0.868, 10.526], [9.753, 10.49, 5.68], [1.272, 7.04, 7.908], [4.489, 10.48, 10.868], [5.799, 8.831, 5.753], [2.275, 1.58, 11.617], [2.869, 7.014, 5.726], [0.912, 1.89, 13.53], [7.788, 0.97, 8.803], [6.238, 1.427, 8.592], [0.658, 9.84, 6.176], [8.258, 4.571, 10.014], [2.009, 0.063, 5.622], [0.878, 6.104, 10.342], [0.725, 9.852, 7.785], [7.91, 0.463, 10.331], [7.322, 10.429, 13.018], [3.978, 0.544, 7.409], [3.627, 3.347, 6.034], [1.973, 8.606, 12.555], [0.257, 0.682, 10.391], [5.976, 8.555, 7.346], [4.214, 4.76, 5.435], [7.401, 4.099, 7.545], [0.752, 7.541, 12.454], [9.006, 6.863, 11.162], [3.841, 2.211, 9.642], [8.296, 5.407, 11.447], [1.541, 5.75, 8.953], [7.948, 0.944, 11.914], [5.265, 8.363, 12.204], [0.826, 10.015, 9.422], [5.367, 9.192, 14.728], [4.566, 9.791, 5.27], [4.319, 6.324, 5.93], [9.485, 1.161, 12.409], [3.017, 5.044, 9.273], [6.582, 4.736, 21.928], [9.17, 2.982, 23.027], [3.919, 9.985, 23.02], [10.211, 1.217, 15.297], [9.172, 9.982, 23.024], [8.023, 1.236, 23.452], [5.173, 6.483, 21.444], [2.451, 6.484, 21.64], [1.336, 4.735, 21.931], [4.953, 6.528, 19.336], [6.449, 4.687, 19.812], [0.202, 3.116, 19.164], [9.169, 6.481, 23.026], [5.213, 4.738, 23.403], [3.869, 9.926, 17.485], [4.019, 4.672, 18.912], [-0.037, 8.237, 23.393], [6.359, 8.268, 19.801], [7.196, 1.199, 15.872], [1.336, 8.236, 21.923], [7.737, 8.18, 16.09], [8.021, 4.735, 23.455], [1.438, 9.963, 17.836], [-0.038, 4.731, 23.401], [3.842, 8.158, 19.306], [6.41, 2.89, 17.733], [2.6, 1.098, 17.63], [10.014, 8.095, 15.749], [3.942, 1.38, 19.185], [6.585, 8.23, 21.925], [6.499, 9.942, 17.746], [2.449, 2.987, 21.643], [3.943, 1.944, 16.238], [1.66, 6.362, 17.82], [9.7, 1.029, 17.287], [-0.076, 2.977, 21.445], [5.164, 2.986, 19.37], [7.703, 6.481, 21.633], [8.56, 6.499, 19.152], [5.17, 2.993, 21.444], [6.586, 1.235, 21.925], [2.448, 9.986, 21.632], [0.054, 9.934, 19.246], [5.212, 1.237, 23.392], [7.787, 1.165, 18.058], [5.05, 9.956, 19.176], [8.023, 8.228, 23.452], [1.077, 4.755, 19.912], [7.698, 2.987, 21.638], [2.772, 8.239, 23.45], [6.424, 1.22, 19.766], [3.919, 2.987, 23.03], [1.213, 10.017, 12.641], [1.333, 1.235, 21.926], [4.013, 6.754, 16.94], [2.772, 1.234, 23.451], [0.976, 8.213, 19.814], [-0.079, 9.986, 21.439], [5.213, 8.236, 23.396], [7.756, 8.236, 18.198], [7.933, 4.718, 18.297], [2.772, 4.738, 23.46], [3.921, 6.486, 23.029], [0.094, 6.421, 19.195], [5.172, 9.981, 21.437], [9.943, 4.735, 18.043], [8.583, 9.983, 19.083], [8.666, 2.823, 18.988], [-0.072, 6.48, 21.446], [1.621, 1.19, 15.794], [-0.037, 1.23, 23.399], [7.695, 9.982, 21.643], [4.646, 2.604, 13.86], [2.259, 4.145, 15.285], [2.59, 8.259, 17.412], [5.72, 2.718, 15.682], [7.213, 9.894, 14.955], [3.082, 8.36, 13.699], [9.391, 9.875, 14.911], [2.792, 4.817, 17.127], [5.773, 6.115, 15.978], [5.879, 3.758, 12.541], [1.85, 3.081, 17.89], [2.669, 2.45, 14.496], [1.446, 8.265, 15.795], [6.367, 6.608, 17.911], [9.726, 6.379, 14.93], [9.081, 4.636, 12.614], [8.815, 4.668, 14.617], [6.724, 4.067, 14.358], [5.14, 6.658, 14.173], [9.857, 8.131, 17.771], [7.626, 5.123, 16.361], [4.778, 4.451, 16.278], [0.967, 1.234, 19.703], [9.52, 3.034, 15.316]]}, "run_times": ["melt and quench of 2 cells with the learned potential PET-MAD, 64 runs (168 atoms): 2,068 to 5,684 s each on 4 vCPUs (AMD EPYC, Intel Xeon).", "r²SCAN relaxation, 127 runs (168 atoms): 86 to 1,013 s each on 16 vCPUs (AMD EPYC, Intel Xeon).", "HSE06 single point, 4 runs (168 atoms): 453 to 601 s each on 16 vCPUs (AMD EPYC)."]}